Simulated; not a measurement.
{"formula": "Pt3IrO8", "space_group": "P6_3mc", "property": "electric field gradients and quadrupole couplings", "method": {"name": "r²SCAN", "program": "dft", "known_error": "These runs use the DFT code's usual PAW data, as the ground state did."}, "notes": ["The gradients are for atoms at rest. Vzz is the tensor's principal value of largest size. A coupling is the size of eQVzz/h, for the isotope's tabulated quadrupole moment Q (Stone, IAEA, INDC(NDS)-0833, 2021). A site's number counts its element's sites in the structure's order.", "Spin–orbit coupling is left out, which can move the gradients at and beside Pt and Ir. In our tests it moved some heavy elements' by next to nothing, and Bi's in Bi₂Se₃ by over half.", "The gradients are those of the magnetic state, whose order, uneven filling of the orbitals or slight distortion can give a site a gradient or an asymmetry that the structure's symmetry forbids. Where it makes a site's atoms differ, the largest is given. An NQR line leaves out the hyperfine field of that order, which would split it.", "The gradient at Ir depends on how its open d shell is filled, which spin–orbit coupling, left out here, can change. In our tests on four salts of Fe with nearly degenerate d orbitals, the splittings were mostly 1.6 to 3 times too large.", "The remaining notes are on the crystal's structure and ground state.", "The magnetic orders were compared without spin–orbit coupling, which is strong on Ir, and can change which is lowest.", "r²SCAN can choose the wrong magnetic order, or give one to a crystal that really has none."], "caution": "The crystal's structure or ground state is in some doubt; see the notes after the results.", "structure": {"cell": {"a": 6.108, "c": 8.89}, "sites": [["Pt", "6c", 0.1674, 0.8326, 0], ["Ir", "2b", "1/3", "2/3", 0.2846], ["O", "2a", 0, 0, 0.1088], ["O", "2b", "1/3", "2/3", 0.8908], ["O", "6c", 0.163, 0.837, 0.3846], ["O", "6c", 0.477, 0.523, 0.1317]], "relaxed_in": "r²SCAN", "starting_structure": "a calculated one from the Alexandria database"}, "values": {"sites": {"Pt": {"Vzz_1e21_V_per_m2": null}, "Ir": {"Vzz_1e21_V_per_m2": 26.1, "asymmetry": 0.0, "Vzz_axis": "along c", "isotope": "191Ir", "quadrupole_coupling_size_MHz": 516, "highest_NQR_line_MHz": 258}, "O1": {"Vzz_1e21_V_per_m2": -7.67, "asymmetry": 0.0, "isotope": "17O", "quadrupole_coupling_size_MHz": 4.75, "highest_NQR_line_MHz": 1.42}, "O2": {"Vzz_1e21_V_per_m2": -7.75, "asymmetry": 0.0, "isotope": "17O", "quadrupole_coupling_size_MHz": 4.8, "highest_NQR_line_MHz": 1.44}, "O3": {"Vzz_1e21_V_per_m2": -14.2, "asymmetry": 0.15, "isotope": "17O", "quadrupole_coupling_size_MHz": 8.8, "highest_NQR_line_MHz": 2.63}, "O4": {"Vzz_1e21_V_per_m2": -7.43, "asymmetry": 0.18, "isotope": "17O", "quadrupole_coupling_size_MHz": 4.6, "highest_NQR_line_MHz": 1.37}}}, "ground_state": {"method": "r²SCAN", "program": "dft", "energy_above_hull_meV_per_atom": 120, "magnetic_order": "antiferromagnetic"}, "notes_on_the_results": {"notes": ["In 10²¹ V/m², Vzz comes out as −7.06 (asymmetry 0.09) at Pt. That isn't given as a value, since it's what is left of large parts that cancel, on which our codes have disagreed.", "By Löwdin's projections in the DFT code, Ir's d orbitals hold 7.03 electrons, and dxy + dx²−y² − (dxz + dyz)/2 − dz² is +0.30, with z along the axis of Vzz. These counts move charge from anions to cations, so they compare only between sites with like neighbours, and to about 0.03 electron. A positive imbalance makes Vzz more positive, but uneven p orbitals, which aren't counted, often outweigh it.", "The gradient at Ir is less sure than the known error says.", "The remaining notes are on the crystal's structure and ground state.", "Without a U, the gap in r²SCAN of a compound with moments on an open d shell can be several times too narrow.", "We don't give the band gap with spin–orbit coupling, which is in doubt."]}, "run_times": {"this_property": ["r²SCAN single point with electric field gradients (24 atoms, 180 k-points, spin-polarised): 5.9 min on 4 vCPUs (Intel Xeon).", "r²SCAN single point (24 atoms, 180 k-points, spin-polarised): 50 s on 16 vCPUs (AMD EPYC).", "Together these used 37 vCPU-minutes."]}}